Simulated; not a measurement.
{"formula": "Pb4V2O4(Se2O5)(SeO3)4", "space_group": "Fdd2", "property": "relaxed structure and ground state", "method": {"name": "PBE", "program": "VASP 6.6.1", "in_general": "The crystal is relaxed with density functional theory in VASP, a plane-wave PAW code, using PBE, a GGA functional, with spin. DFT starts from a learned potential's guess (PET-MAD or PET-OMat) where that lies near the starting structure, and from the starting structure too where the guess goes far. A few collinear magnetic orders are tried wherever a moment survives, and the relaxation keeps the starting symmetry unless such an order lowers it. All this is at 0 K, for perfectly ordered crystals, without zero-point energy, spin–orbit coupling, a Hubbard U or long-range dispersion forces. VASP gives the energies, forces and stresses, and our own optimiser moves the atoms and the cell, with the stress corrected for the finite cutoff.", "caveats": ["Spin–orbit coupling, which is left out, may narrow this gap. In our tests on 186 insulators with lead, pooled over methods from PBE and r²SCAN to hybrids and G₀W₀, it took 0.3 eV off the gap in the median, and up to 1.4."]}, "values": {"volume_Å3_per_atom": 16.61, "density_g_per_cm3": 5.27, "formation_energy_eV_per_atom": -1.254, "band_gap_eV": 2.37, "least_direct_gap_eV": 2.37, "magnetic_order": "none"}, "structure": {"cell": {"a": 12.357, "b": 26.095, "c": 13.603}, "sites": [["Pb", "16b", 0.097, 0.2083, 0], ["Pb", "16b", 0.1209, 0.124, 0.7178], ["V", "16b", 0.1066, 0.1332, 0.2552], ["Se", "16b", 0.0978, 0.0631, 0.9536], ["Se", "16b", 0.105, 0.4467, 0.7211], ["Se", "16b", 0.1236, 0.0236, 0.5177], ["O", "8a", 0, 0, 0.4544], ["O", "16b", 0.0144, 0.4247, 0.5285], ["O", "16b", 0.0351, 0.4008, 0.7907], ["O", "16b", 0.0428, 0.2099, 0.549], ["O", "16b", 0.0454, 0.0588, 0.8368], ["O", "16b", 0.0702, 0.0498, 0.622], ["O", "16b", 0.0603, 0.1662, 0.161], ["O", "16b", 0.0699, 0.2185, 0.8083], ["O", "16b", 0.0722, 0.1565, 0.3898], ["O", "16b", 0.0802, 0.331, 0.4661], ["O", "16b", 0.0861, 0.372, 0.1958]], "relaxed_in": "PBE", "starting_structure": "a measured one from the Crystallography Open Database", "before_relaxation": {"space_group": "Fdd2", "cell": {"a": 12.215, "b": 25.029, "c": 13.015}, "sites": [["Pb", "16b", 0.1076, 0.2117, 0], ["Pb", "16b", 0.1216, 0.1295, 0.722], ["V", "16b", 0.1074, 0.1321, 0.2568], ["Se", "16b", 0.0979, 0.0598, 0.9608], ["Se", "16b", 0.1096, 0.4501, 0.7256], ["Se", "16b", 0.118, 0.0287, 0.5089], ["O", "8a", 0, 0, 0.4459], ["O", "16b", 0.0154, 0.427, 0.5333], ["O", "16b", 0.0303, 0.4059, 0.7921], ["O", "16b", 0.0435, 0.2107, 0.5601], ["O", "16b", 0.0477, 0.0562, 0.8403], ["O", "16b", 0.0582, 0.0557, 0.6135], ["O", "16b", 0.0593, 0.1678, 0.1602], ["O", "16b", 0.0693, 0.2258, 0.8046], ["O", "16b", 0.0697, 0.1571, 0.3961], ["O", "16b", 0.0772, 0.3317, 0.4604], ["O", "16b", 0.0874, 0.3697, 0.2046]]}}, "measured": ["Measured at an unlisted temperature: a = 12.215 Å, b = 25.029 Å and c = 13.015 Å (Yeon et al., Inorganic Chemistry, 2011; COD 4327891). The relaxed volume is 10.2% larger. In the measured cell, the relaxed fractional coordinates put every atom within 0.25 Å of its measured place."], "notes_on_the_results": {"notes": ["Relaxed Pb₄V₂O₄(Se₂O₅)(SeO₃)₄: space group Fdd2, 66 atoms in the primitive cell, 16.61 Å³ per atom, 5.27 g/cm³", "Neighbours: Pb1 has 6 O at 2.46 to 2.83 Å [2 more O at 3.13 to 3.17 Å]. Pb2 has 6 O at 2.42 to 2.83 Å [1 more O at 3.15 Å]. V has 5 O (2 at 1.65 to 1.66 and 3 at 1.95 to 2.02 Å, the nearest two 110° apart). Se1, Se2 and Se3 have 3 O at 1.68 to 1.86 Å [SeO₃ trigonal pyramid]. O1 has 2 Se at 1.86 Å (125° apart). O2 has 1 Se at 1.75 Å and 1 V at 1.95 Å (Se–O–V 131°). O3 and O9 have 1 Se at 1.75 to 1.77 Å, 1 V at 1.98 to 2.02 Å (Se–O–V 127 to 131°) and 1 Pb at 2.76 to 2.82 Å. O4 has 1 Se at 1.68 Å and 1 Pb at 2.83 Å (Se–O–Pb 118°). O5, O8 and O11 have 1 Se at 1.69 to 1.74 Å and 2 Pb at 2.51 to 2.83 Å. O6 has 1 Se at 1.71 Å and 1 Pb at 2.42 Å (Se–O–Pb 132°). O7 and O10 have 1 V at 1.65 to 1.66 Å and 1 Pb at 2.46 to 2.49 Å (V–O–Pb 135 to 148°). The shortest Pb–V distance is 3.81 Å.", "DFT ends in this structure both from the starting structure and from a learned potential's guess.", "Formation energy: −1.254 eV per atom, from fcc Pb (space group Fm-3m), bcc V (space group Im-3m), trigonal Se (space group P3_121) and O₂ molecules.", "Magnetism: no moments survive from a start with parallel spins.", "Band gap (PBE): 2.37 eV, direct, at Γ. Spin–orbit coupling, which is left out, may narrow this gap. In our tests on 186 insulators with lead, pooled over methods from PBE and r²SCAN to hybrids and G₀W₀, it took 0.3 eV off the gap in the median, and up to 1.4."]}, "run_times": {"this_calculation": ["The learned potential PET-OMat, first guess at the structure, which DFT may not use (66 atoms): 19 s on 4 vCPUs (Intel Xeon).", "VASP, PBE single point, 3 runs (66 atoms): from 9.3 min (9 k-points, spin-polarised, light settings) to 17 min (32 k-points) on 32 vCPUs, summing to 36 min.", "The learned potential PET-OMat, finite-difference Hessian to precondition DFT's relaxation, 2 runs (66 atoms): 19 s each on 4 vCPUs (Intel Xeon).", "VASP, PBE relaxation, 2 runs (66 atoms, 9 k-points): 33 min (6 steps) and 46 min (9 steps) on 32 vCPUs (Intel Xeon).", "VASP, PBE single point with band energies (66 atoms, 9 k-points, bands at 44 k-points): 65 min on 32 vCPUs (AMD EPYC).", "Together these used 96 vCPU-hours."]}}